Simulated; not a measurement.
{"formula": "BaB6", "space_group": "Pm-3m", "property": "the gap, split-off energies, and Rashba and valley splittings of an insulator", "method": {"name": "a study of the band edges with spin–orbit coupling, starting from the crystal as relaxed in HSE06", "program": "dft", "settings": {"functional": "r2SCAN"}, "run_in": "r²SCAN with spin–orbit coupling", "as_run": ["The DFT code calculated the crystal again in r²SCAN with spin–orbit coupling, self-consistently and with no atom moved."], "in_general": "The DFT code finds the band edges self-consistently with spin–orbit coupling, on the ground state's structure. A Rashba or other linear coefficient is half the slope at which the spins' branches part, from where time reversal joins them. In r²SCAN, split-off energies lie typically 5% under the measurements in Carrier and Wei (arXiv:cond-mat/0403409). One giant Rashba splitting matches Sakano's photoemission (arXiv:1205.3005). The gaps are too narrow. The DFT code gives the levels and spins. Our own scripts take their differences and slopes, and take the crystal field out of a split-off energy by Hopfield's model."}, "notes": ["The DFT code calculated the crystal again in r²SCAN with spin–orbit coupling, self-consistently and with no atom moved."], "structure": {"cell": {"a": 4.256}, "sites": [["Ba", "1a", 0, 0, 0], ["B", "6f", 0.206, 0.5, 0.5]], "relaxed_in": "HSE06", "starting_structure": "a measured one from the Crystallography Open Database"}, "values": {"band_gap_with_spin–orbit_coupling_in_r²SCAN_in_eV": 0, "split-off_energy_of_the_valence_edge_in_r²SCAN_in_eV": null, "spin_splitting_at_the_valence_edge_in_r²SCAN_in_meV": null, "linear_coefficient_of_the_valence_edge's_spin_splitting_in_r²SCAN_in_eV_Å": null, "share_of_Rashba's_pattern_in_the_valence_edge's_spins_in_r²SCAN_in_%": null, "share_of_the_valence_edge's_spins_on_one_axis_in_r²SCAN_in_%": null, "overall_share_of_the_valence_edge's_spins_on_one_axis_in_r²SCAN_in_%": null, "split-off_energy_of_the_conduction_edge_in_r²SCAN_in_eV": null, "spin_splitting_at_the_conduction_edge_in_r²SCAN_in_meV": null, "linear_coefficient_of_the_conduction_edge's_spin_splitting_in_r²SCAN_in_eV_Å": null, "share_of_Rashba's_pattern_in_the_conduction_edge's_spins_in_r²SCAN_in_%": null, "share_of_the_conduction_edge's_spins_on_one_axis_in_r²SCAN_in_%": null, "overall_share_of_the_conduction_edge's_spins_on_one_axis_in_r²SCAN_in_%": null, "valley_splitting_of_the_valence_edge_in_r²SCAN_in_meV": null}, "notes_on_the_results": {"notes": ["Band gap with the coupling: none, or under 0.05 eV, against none without it. So the crystal has no band edges to tell of in this functional."]}, "run_times": {"this_calculation": ["r²SCAN single point, 2 runs (7 atoms): 3 s (108 k-points) and 3 s (500 k-points) on 4 vCPUs (Intel Xeon).", "r²SCAN single point with band energies, 4 runs (7 atoms, 250 k-points): from 2 s (bands at 6 k-points) to 9 s (bands at 339 k-points) on 4 vCPUs (Intel Xeon), summing to 18 s.", "r²SCAN+SOC single point with band energies (7 atoms, 256 k-points, with a search for the band edges over many further k-points): 5 s on 16 vCPUs (AMD EPYC).", "Together these used 2.9 vCPU-minutes."]}}